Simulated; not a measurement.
{"formula": "AcNiSi3", "space_group": "I4mm", "property": "relaxed structure and formation energy", "method": {"name": "r²SCAN", "program": "dft", "known_error": "On alloys and other crystals with few anions or none in our tests, it missed measured formation enthalpies by 0.05 eV per atom and volumes by 1.5% on average."}, "notes": ["A learned potential took the relaxation's first steps, and DFT finished it. No distortion of lower symmetry was looked for, except any that an order of spins or orbitals brings, so the crystal may be unstable against one.", "The values with spin–orbit coupling rest on a further run, with no atom moved. All the others leave it out.", "The hull is built from a list of measured and predicted phases of these elements, in the same method. Most of those were relaxed by a learned potential and then loosely by DFT, which in a few left the potential's cell as it was.", "In our tests the cohesive energies of 22 transition metals missed by 0.4 eV per atom on average, and a compound carries its elements' errors in proportion.", "The states at the Fermi level are averaged over about 0.1 eV.", "A label such as Si1 counts that element's sites, in the structure's order.", "The formation energy is relative to fcc Ac, ferromagnetic fcc Ni and diamond Si.", "Actinium has no stable isotope, so this crystal is radioactive."], "structure": {"cell": {"a": 4.318, "c": 9.63}, "sites": [["Ac", "2a", 0, 0, 0], ["Ni", "2a", 0, 0, 0.3484], ["Si", "2a", 0, 0, 0.602], ["Si", "4b", 0, 0.5, 0.2465]], "relaxed_in": "r²SCAN", "before_relaxation": {"source": "a calculated one from the Alexandria database", "space_group": "I4mm", "cell": {"a": 4.34, "c": 9.607}, "sites": [["Ac", "2a", 0, 0, 0], ["Ni", "2a", 0, 0, 0.3503], ["Si", "2a", 0, 0, 0.6027], ["Si", "4b", 0, 0.5, 0.2458]]}}, "values": {"formation_energy_eV_per_atom": -0.579, "energy_above_hull_meV_per_atom": 0, "cohesive_energy_eV_per_atom": 5.02, "band_gap_eV": 0.0, "states_at_fermi_level_per_eV_per_atom": 0.22, "unenhanced_sommerfeld_coefficient_mJ_per_K2_per_mol_of_atoms": 0.51, "density_g_per_cm3": 6.84, "volume_Å3_per_atom": 17.96, "magnetic_order": "none", "formation_energy_with_spin_orbit_eV_per_atom": -0.579, "band_gap_with_spin_orbit_eV": 0.0, "states_at_fermi_level_with_spin_orbit_per_eV_per_atom": 0.22, "dimensions_of_bonding": 3, "is_polar": true, "nearest_neighbours_Å": {"Ni–Si": 2.37, "Ac–Si": 3.21}, "neighbours": {"Ac": "12 Si (8 at 3.21 and 4 at 3.26 Å) and 5 Ni (1 at 3.36 and 4 at 3.38 Å) [1 more Si at 3.83 Å]", "Ni": "5 Si (4 at 2.37 and 1 at 2.44 Å) and 5 Ac (1 at 3.36 and 4 at 3.38 Å)", "Si1": "1 Ni at 2.44 Å, 4 Si at 2.57 Å and 4 Ac at 3.21 Å [1 more Ac at 3.83 Å]", "Si2": "2 Ni at 2.37 Å, 2 Si at 2.57 Å and 4 Ac (2 at 3.21 and 2 at 3.26 Å) [4 more Si at 3.05 Å]"}, "lowest_mixture_of_other_formulas": [{"formula": "NiSi2", "space_group": "Fm-3m", "share_of_atoms": 0.4, "formation_energy_eV_per_atom": -0.351, "structure_is_from": "the Materials Project"}, {"formula": "Ac2NiSi3", "space_group": "P6/mmm", "share_of_atoms": 0.4, "formation_energy_eV_per_atom": -0.77, "structure_is_by_analogy": true}, {"formula": "AcSi2", "space_group": "I4_1/amd", "share_of_atoms": 0.2, "formation_energy_eV_per_atom": -0.607, "structure_is_by_analogy": true}], "energy_above_that_mixture_meV_per_atom": -9}, "notes_on_the_results": {"notes": ["Learned potentials relaxed some other structures of this formula and put them higher, and DFT didn't calculate them. The nearest is in space group Cmmm, and is estimated to lie about 70 meV per atom higher.", "The relaxed crystal is itself among the listed phases, one from Alexandria.", "No lower state came from starting with parallel spins."]}, "run_times": {"relaxation_and_ground_state": ["The learned potential PET-OMat, first guess at the structure, which DFT may not use (5 atoms): 9 s on 4 vCPUs (AMD EPYC).", "r²SCAN single point, 5 runs (5 atoms): from 13 s (400 k-points, light settings) to 47 s (400 k-points, spin-polarised, light settings) on 4 vCPUs (Intel Xeon), summing to 2.2 min.", "r²SCAN relaxation (5 atoms, 432 k-points, 6 steps): 70 s on 4 vCPUs (Intel Xeon).", "r²SCAN single point with band energies (5 atoms, 512 k-points, bands at 210 k-points): 40 s on 4 vCPUs (Intel Xeon).", "r²SCAN single point with density of states (5 atoms, 243 k-points, 1,944-point k-mesh for the density of states): 29 s on 4 vCPUs (Intel Xeon).", "r²SCAN+SOC single point with density of states (5 atoms, 243 k-points, 1,944-point k-mesh for the density of states): 35 s on 16 vCPUs (Intel Xeon).", "Together these used 28 vCPU-minutes."]}}